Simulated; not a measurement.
{"formula": "NiCu3", "space_group": "P4/mmm", "property": "Bader charges", "method": {"name": "r²SCAN, with Bader's analysis of the density", "program": "our DFT code", "known_error": "In our tests on over 100 crystals, our DFT code's and VASP's mean charges of an element differed by 0.01 e in the median, and by about 0.3 e at most, in perchlorates, where our DFT code's match a calculation with all the electrons."}, "notes": ["A Bader charge is not an oxidation state: in a salt it's usually smaller, and in an alloy it also counts how the atoms share the space.", "Our own script averages the atoms' charges, and gives any maximum of the density on a bond between two like atoms of a non-metal or metalloid to those atoms.", "Electrons between the atoms, as in an electride, count as an atom's unless the density has a maximum there."], "values": {"mean_charges_e": {"Ni": -0.06, "Cu": 0.02}, "mean_basin_volumes_Å3": {"Ni": 11.1, "Cu": 11.1}}, "structure": {"cell": {"a": 2.509, "c": 7.075}, "sites": [["Ni", "1a", 0, 0, 0], ["Cu", "1b", 0, 0, 0.5], ["Cu", "2h", 0.5, 0.5, 0.2452]], "relaxed_in": "r²SCAN", "starting_structure": "a calculated one from the Alexandria database"}, "ground_state": {"method": "r²SCAN", "program": "our DFT code", "energy_above_hull_meV_per_atom": 29, "magnetic_order": "none"}, "run_times": {"this_property": ["Our DFT code, r²SCAN single point with Bader charges (4 atoms, 4,732 k-points): 23 s on 4 vCPUs (AMD EPYC)."]}}